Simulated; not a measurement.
{"material": "amorphous SiO₂/largely crystalline HfO₂ with an oxide layer of Ac, at 10.9×10¹⁴ cations/cm²", "family": "thinner and thicker dipole layers between amorphous silica and largely crystalline hafnia", "design": {"dopant": "Ac", "codopant": null, "share": 50, "cations": 12}, "added_cations_1e14_per_cm2": {"Ac": 10.88}, "method": "Learned potentials made this structure. NEP89 quenched the two films, and PET-MAD relaxed them, and then, with every mass set to 25 u, melted the middle of the stack at 5000 K, held it at 3200 K for 4.5 ps, cooled it to 1400 K in 9 ps and then to 100 K, and relaxed it. r²SCAN at 500 eV (PAW, Γ point, dipole correction) then relaxed it for up to 12 steps, towards 0.12 eV/Å. Atoms tagged 0 stayed where the potentials put them, and those tagged 2 moved as one body. The undoped stacks' and crystalline oxides' values were calculated beforehand in the DFT code, with the same PAW files. A threshold shift is the vacuum step of a blank, which is the same stack with a layer of HfO₂, less this stack's. The blank's layer has as many cations as this one. What HSE06 adds to the blank is taken from a blank with eight. No cell was tested for whether bonds still join the silica to the hafnia.", "check_against_measurements": "At this dose the method failed its check. With La, Al and Y, mean shifts from the blank were 0.37 V off, where predicting no shift gives 0.29, though the three came out in the measured order. From the stack with no layer, which wasn't the check's zero, they were 0.20 V off. The measured values were interpolated or scaled from other doses, and the other elements and quantities are unchecked at this one. No measured shift was compared for Ac.", "limits": "There is no silicon channel, gate metal or fixed charge, and the layer was put at the interface by hand. The potentials have no explicit long-range electrostatics. PET-MAD's energies favour large dipoles more than r²SCAN's do, so it probably exaggerates differences between layers. The slab's free faces can set its gap. The melt's height is fixed by an assumed volume for each oxide, which the added thickness mostly repeats.", "note": "This is one small glass. Its step scatters from glass to glass by 0.6 to 1.2 V, depending on the layer, so only the mean of many is a prediction. A state's shares are as the DFT code divides it among the atoms, and another division would give other shares.", "zero_of_the_shifts": "The blank only adds HfO₂ to HfO₂, which should shift nothing, yet its vacuum step lies 0.41 ± 0.05 V from that of the stack with no layer, for an unknown cause. So the zero of these shifts is unsure by about that much, and those from the blank were mostly more negative than the measured ones.", "threshold_shift_of_all_cells_V": {"mean": -0.761, "standard_error": 0.081, "cells": 127, "mean_from_the_stack_with_no_layer": -0.349}, "r2SCAN": {"vacuum_step_hafnia_less_silica_eV": -0.212, "slab_gap_eV": 3.722, "highest_filled_state_shares": {"O": 0.87, "Si": 0.0, "Hf": 0.0, "Ac": 0.12}, "lowest_empty_state_shares": {"O": 0.71, "Si": 0.2, "Hf": 0.01, "Ac": 0.08}, "threshold_shift_V": -1.444, "largest_force_left_eV_per_angstrom": 0.183, "dopants": {"Ac": {"effective_coordination_number": 5.69, "oxygen_bond_angstrom": 2.526, "share_of_its_oxygens_on_Si": 0.38, "share_of_its_oxygens_on_Hf": 0.44}}, "Si_O_Si_bridges": 42, "oxygens_on_one_Si": 12, "O_O_bonds": 0}, "structure_from_the_learned_potentials": {"cell_angstrom": [10.5, 10.5, 31.0], "elements": "O O O O O O O O Si O Si O O O Si O Si O O Si O Si O O Si Si Si O O O Si O O O Si O Si O O O Si O O O O O O O O Si Si Si Si O Si O O O O Si O O Si O Si O Si O O O Si Si Hf O O Hf Hf O O O O Hf O O O O O Hf O Hf O O O O Hf O O Hf O Hf O Hf O O O O O O Hf O O O O Hf Hf Hf O Hf O O Hf O O O Hf O Hf O O O Hf Hf O O Hf O Hf O O O Hf O Hf O Ac Ac O O O O O O Ac Ac O Ac O O Ac O Ac O O Ac O O O Ac O Ac Ac Ac O O", "tags": "001010101101101100101000000111100101010101101000101000101111001110101011212122221212212111121121211212122211222212112122112122122122112111121211111111111111111111111111111111", "positions_angstrom": [[5.346, 7.885, 5.328], [6.791, 5.822, 5.729], [3.048, 6.472, 11.421], [0.037, 2.566, 6.544], [6.307, 6.291, 12.022], [3.437, 4.273, 7.964], [8.316, 4.642, 12.018], [1.665, 0.792, 5.576], [2.633, 7.56, 10.357], [6.818, 2.233, 9.748], [1.586, 2.216, 6.338], [7.226, 5.129, 9.685], [9.313, 8.596, 10.662], [2.336, 8.826, 7.075], [7.934, 1.168, 9.208], [1.573, 2.768, 9.838], [7.77, 0.373, 6.177], [4.191, 5.452, 5.705], [5.724, 3.893, 11.416], [1.474, 7.513, 7.551], [5.265, 1.386, 11.855], [8.383, 5.905, 5.998], [7.542, 0.557, 7.773], [5.347, 9.317, 7.525], [9.937, 8.491, 5.788], [5.214, 8.133, 8.64], [2.143, 9.734, 5.714], [10.068, 2.709, 11.487], [7.036, 8.779, 12.082], [3.981, 8.255, 9.685], [7.668, 8.94, 10.578], [5.153, 6.782, 7.724], [8.458, 3.424, 7.864], [10.06, 6.953, 16.39], [2.932, 2.97, 8.778], [4.044, 2.844, 13.801], [5.375, 6.476, 6.127], [9.416, 2.624, 17.121], [8.534, 5.994, 7.624], [0.495, 0.358, 10.878], [9.028, 3.075, 6.366], [7.744, 0.041, 10.373], [9.757, 4.738, 9.808], [8.937, 9.77, 5.878], [1.62, 8.614, 11.186], [9.098, 7.178, 5.252], [3.725, 9.862, 5.273], [1.899, 6.135, 6.772], [9.516, 1.591, 9.231], [8.52, 4.809, 8.734], [6.327, 7.586, 13.019], [2.922, 4.879, 6.532], [5.168, 9.394, 5.896], [10.449, 7.977, 7.243], [9.867, 3.33, 15.674], [0.84, 8.941, 5.01], [6.66, 8.23, 9.516], [8.898, 4.623, 15.478], [4.126, 0.204, 14.041], [0.252, 1.855, 10.269], [6.382, 10.398, 5.463], [2.355, 1.893, 7.725], [0.14, 9.328, 11.373], [4.176, 2.533, 9.713], [5.487, 2.462, 10.662], [8.192, 1.866, 5.669], [4.908, 1.502, 13.489], [2.261, 3.598, 5.741], [1.688, 7.157, 9.104], [8.988, 4.465, 5.514], [9.831, 4.325, 11.406], [6.895, 5.002, 11.266], [4.082, 2.496, 25.565], [1.827, 9.655, 20.372], [2.793, 4.249, 25.935], [0.879, 2.656, 18.048], [1.416, 4.248, 24.466], [0.294, 9.499, 24.169], [8.074, 5.992, 23.975], [8.068, 9.493, 23.974], [3.645, 5.023, 15.667], [4.078, 9.496, 25.566], [7.163, 5.574, 20.044], [5.547, 5.997, 24.168], [5.232, 7.746, 25.986], [6.893, 4.21, 22.211], [2.82, 9.497, 23.983], [5.65, 4.097, 20.321], [4.434, 5.652, 19.955], [0.44, 4.36, 20.701], [9.77, 9.267, 20.603], [8.038, 7.745, 25.927], [6.906, 0.742, 22.378], [4.402, 9.784, 20.158], [1.415, 7.749, 24.467], [7.352, 7.75, 22.084], [2.787, 0.747, 25.937], [3.145, 9.433, 21.904], [1.65, 7.848, 22.298], [4.084, 5.996, 25.563], [9.413, 0.79, 22.084], [6.667, 4.248, 24.46], [6.976, 2.335, 20.363], [10.479, 7.749, 25.99], [5.234, 4.247, 25.988], [2.79, 7.749, 25.939], [9.684, 2.528, 20.206], [9.715, 6.31, 20.559], [9.327, 9.496, 25.558], [2.824, 6.0, 23.982], [0.296, 2.499, 24.169], [5.543, 9.499, 24.17], [4.277, 4.153, 21.986], [9.329, 2.498, 25.559], [5.557, 0.789, 20.835], [0.383, 0.729, 20.674], [5.23, 0.748, 25.99], [3.032, 2.499, 21.845], [8.037, 0.749, 25.923], [10.477, 0.748, 25.987], [0.705, 7.77, 20.458], [4.255, 8.105, 17.512], [8.04, 4.25, 25.936], [4.172, 0.746, 22.272], [6.66, 0.748, 24.458], [8.07, 2.506, 23.975], [8.174, 9.637, 21.808], [0.299, 6.0, 24.174], [10.481, 4.246, 25.989], [1.636, 0.857, 22.286], [1.413, 0.748, 24.465], [9.328, 5.996, 25.561], [1.726, 4.182, 22.303], [1.058, 7.93, 18.526], [6.663, 7.748, 24.457], [4.22, 7.704, 21.806], [3.26, 5.92, 21.815], [4.418, 2.346, 20.198], [8.211, 10.218, 15.817], [2.822, 2.494, 23.983], [8.144, 5.852, 21.82], [5.544, 2.499, 24.17], [8.348, 2.529, 21.869], [0.414, 4.553, 18.641], [2.517, 8.959, 13.847], [4.574, 3.024, 16.337], [7.376, 7.661, 17.674], [9.756, 2.264, 14.494], [2.676, 2.117, 17.445], [1.799, 5.966, 20.446], [0.888, 3.759, 16.101], [6.318, 1.617, 14.313], [10.06, 9.228, 17.075], [2.864, 4.97, 13.272], [0.366, 5.078, 12.354], [2.063, 6.282, 16.924], [10.377, 9.303, 12.979], [1.659, 2.561, 20.199], [3.033, 10.161, 18.064], [9.452, 4.26, 22.094], [7.493, 1.498, 18.123], [7.384, 7.442, 14.244], [7.109, 10.03, 20.106], [6.058, 8.874, 16.038], [0.427, 0.682, 18.538], [4.899, 7.919, 13.674], [6.243, 3.63, 18.13], [9.665, 6.492, 14.082], [1.704, 9.338, 16.045], [8.546, 5.583, 17.847], [5.686, 7.717, 19.593], [8.413, 0.652, 13.674], [1.683, 6.731, 14.431], [5.466, 0.489, 17.358]]}, "structure_after_r2SCAN": {"cell_angstrom": [10.5, 10.5, 31.0], "elements": "O O O O O O O O Si O Si O O O Si O Si O O Si O Si O O Si Si Si O O O Si O O O Si O Si O O O Si O O O O O O O O Si Si Si Si O Si O O O O Si O O Si O Si O Si O O O Si Si Hf O O Hf Hf O O O O Hf O O O O O Hf O Hf O O O O Hf O O Hf O Hf O Hf O O O O O O Hf O O O O Hf Hf Hf O Hf O O Hf O O O Hf O Hf O O O Hf Hf O O Hf O Hf O O O Hf O Hf O Ac Ac O O O O O O Ac Ac O Ac O O Ac O Ac O O Ac O O O Ac O Ac Ac Ac O O", "tags": "001010101101101100101000000111100101010101101000101000101111001110101011212122221212212111121121211212122211222212112122112122122122112111121211111111111111111111111111111111", "positions_angstrom": [[5.346, 7.885, 5.328], [6.791, 5.822, 5.729], [3.1, 6.373, 11.295], [0.037, 2.566, 6.544], [6.365, 6.266, 11.974], [3.437, 4.273, 7.964], [8.236, 4.42, 11.916], [1.665, 0.792, 5.576], [2.664, 7.501, 10.316], [6.856, 2.241, 9.728], [1.586, 2.216, 6.338], [7.204, 5.128, 9.633], [9.451, 8.633, 10.37], [2.336, 8.826, 7.075], [7.97, 1.186, 9.188], [1.58, 2.87, 9.777], [7.77, 0.373, 6.177], [4.191, 5.452, 5.705], [5.637, 3.892, 11.307], [1.474, 7.513, 7.551], [5.271, 1.338, 11.76], [8.383, 5.905, 5.998], [7.542, 0.557, 7.773], [5.347, 9.317, 7.525], [9.937, 8.491, 5.788], [5.214, 8.133, 8.64], [2.143, 9.734, 5.714], [10.095, 2.677, 11.389], [7.314, 8.672, 11.962], [3.98, 8.272, 9.653], [7.794, 8.934, 10.451], [5.153, 6.782, 7.724], [8.458, 3.424, 7.864], [10.353, 7.282, 16.115], [2.932, 2.97, 8.778], [4.119, 2.872, 13.674], [5.375, 6.476, 6.127], [9.793, 3.142, 16.706], [8.534, 5.994, 7.624], [0.676, 0.387, 10.62], [9.028, 3.075, 6.366], [7.832, 0.055, 10.346], [9.756, 4.735, 9.78], [8.937, 9.77, 5.878], [1.677, 8.615, 11.076], [9.098, 7.178, 5.252], [3.725, 9.862, 5.273], [1.899, 6.135, 6.772], [9.55, 1.605, 9.132], [8.52, 4.809, 8.734], [6.467, 7.594, 12.928], [2.922, 4.879, 6.532], [5.168, 9.394, 5.896], [10.449, 7.977, 7.243], [10.196, 3.762, 15.214], [0.84, 8.941, 5.01], [6.699, 8.267, 9.431], [9.139, 4.966, 15.007], [4.538, 0.304, 14.166], [0.299, 1.892, 10.146], [6.382, 10.398, 5.463], [2.355, 1.893, 7.725], [0.225, 9.389, 11.152], [4.194, 2.442, 9.618], [5.485, 2.438, 10.598], [8.192, 1.866, 5.669], [5.101, 1.622, 13.416], [2.261, 3.598, 5.741], [1.694, 7.122, 9.072], [8.988, 4.465, 5.514], [9.789, 4.302, 11.382], [6.857, 4.951, 11.214], [4.544, 3.029, 25.108], [2.218, 10.198, 19.97], [3.254, 4.782, 25.478], [1.217, 3.128, 17.615], [1.878, 4.781, 24.008], [0.756, 10.032, 23.712], [8.536, 6.524, 23.518], [8.53, 10.026, 23.517], [3.942, 5.342, 15.396], [4.54, 10.029, 25.109], [7.573, 6.115, 19.646], [6.009, 6.53, 23.71], [5.694, 8.279, 25.529], [7.328, 4.732, 21.79], [3.282, 10.03, 23.526], [6.092, 4.616, 19.855], [4.847, 6.163, 19.55], [0.851, 4.893, 20.256], [10.166, 9.756, 20.157], [8.5, 8.278, 25.47], [7.297, 1.251, 21.916], [4.784, 10.293, 19.727], [1.877, 8.282, 24.01], [7.766, 8.282, 21.685], [3.249, 1.28, 25.48], [3.585, 9.968, 21.441], [2.091, 8.378, 21.882], [4.546, 6.529, 25.106], [9.816, 1.307, 21.63], [7.129, 4.781, 24.003], [7.379, 2.848, 19.932], [10.941, 8.282, 25.533], [5.696, 4.78, 25.531], [3.252, 8.282, 25.482], [10.075, 3.067, 19.776], [10.158, 6.841, 20.188], [9.789, 10.029, 25.101], [3.286, 6.533, 23.525], [0.758, 3.032, 23.712], [6.005, 10.032, 23.713], [4.706, 4.66, 21.569], [9.79, 3.031, 25.102], [5.939, 1.317, 20.325], [0.792, 1.252, 20.246], [5.692, 1.281, 25.533], [3.457, 3.03, 21.369], [8.499, 1.282, 25.466], [10.939, 1.28, 25.53], [1.129, 8.283, 20.073], [4.619, 8.564, 17.126], [8.502, 4.783, 25.479], [4.603, 1.292, 21.81], [7.122, 1.281, 24.001], [8.532, 3.038, 23.518], [8.576, 10.159, 21.342], [0.761, 6.532, 23.717], [10.943, 4.779, 25.532], [2.061, 1.398, 21.862], [1.875, 1.281, 24.008], [9.79, 6.528, 25.104], [2.153, 4.712, 21.857], [1.519, 8.468, 18.183], [7.124, 8.281, 24.0], [4.636, 8.223, 21.379], [3.708, 6.426, 21.34], [4.802, 2.895, 19.738], [8.51, 10.716, 15.563], [3.284, 3.027, 23.526], [8.57, 6.383, 21.372], [6.006, 3.032, 23.712], [8.756, 3.057, 21.401], [0.815, 5.045, 18.197], [2.772, 9.204, 13.571], [4.997, 3.391, 16.09], [7.837, 8.213, 17.354], [10.17, 2.615, 14.108], [2.974, 2.538, 17.032], [2.222, 6.482, 19.997], [1.225, 4.24, 15.541], [6.575, 1.95, 14.023], [10.18, 9.511, 16.913], [2.806, 4.947, 13.291], [0.294, 5.142, 12.261], [2.358, 6.733, 16.608], [10.375, 9.494, 12.719], [2.041, 3.068, 19.767], [3.263, 10.56, 17.585], [9.87, 4.78, 21.654], [7.969, 1.866, 17.693], [7.467, 7.469, 14.185], [7.528, 10.545, 19.655], [6.315, 9.375, 15.615], [0.707, 1.183, 18.143], [5.063, 8.159, 13.412], [6.694, 4.223, 17.79], [9.908, 6.951, 13.798], [1.865, 9.65, 15.683], [8.77, 5.912, 17.379], [6.105, 8.252, 19.149], [8.715, 1.058, 13.358], [1.888, 7.05, 14.13], [5.836, 1.041, 17.135]]}, "run_times": ["melt and quench of 2 cells with the learned potential PET-MAD, 64 runs (174 atoms): 2,699 to 5,147 s each on 4 vCPUs (AMD EPYC, Intel Xeon).", "r²SCAN relaxation, 128 runs (174 atoms): 419 to 4,135 s each on 16 vCPUs (AMD EPYC, Intel Xeon).", "a step, with no result as it stopped with an error, 8 runs: 7 to 9 s each on 16 vCPUs (AMD EPYC, Intel Xeon)."]}